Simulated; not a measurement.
{"formula": "Ti6IrZn", "space_group": "Amm2", "property": "Mössbauer parameters", "of": {"nucleus": "193Ir"}, "method": {"name": "r²SCAN", "program": "dft", "known_error": "These runs use the DFT code's usual PAW data, as the ground state did."}, "notes": ["The hyperfine field rests on the calculated magnetic order, leaves out its orbital and dipolar parts, which can be as large, and isn't given as a value. It has hardly been tested at this nucleus, and may be several times off.", "Spin–orbit coupling is left out, which can move the gradients at and beside Ir. In our tests it moved some heavy elements' by next to nothing, and Bi's in Bi₂Se₃ by over half.", "The gradients are those of the magnetic state, whose order, uneven filling of the orbitals or slight distortion can give a site a gradient or an asymmetry that the structure's symmetry forbids.", "The remaining notes are on the crystal's structure and ground state.", "r²SCAN can give a metal moments that are too large, or that the real one lacks, and can choose the wrong order."], "caution": "The crystal's structure or ground state is in some doubt; see the notes after the results.", "structure": {"cell": {"a": 4.493, "b": 6.371, "c": 9.005}, "sites": [["Ti", "2a", 0, 0, 0], ["Ti", "2b", 0.5, 0, 0.2255], ["Ti", "4d", 0, 0.2402, 0.7341], ["Ti", "4e", 0.5, 0.2299, 0.4946], ["Ir", "2a", 0, 0, 0.4817], ["Zn", "2b", 0.5, 0, 0.7673]], "relaxed_in": "r²SCAN", "starting_structure": "a calculated one from the Alexandria database"}, "values": {"sites": {"Ir": {"isomer_shift_mm_per_s": 2.0, "quadrupole_splitting_mm_per_s": -1.71, "Vzz_1e21_V_per_m2": -11.0, "asymmetry": 0.28, "Vzz_axis": "along b", "contact_hyperfine_field_T": null}}}, "ground_state": {"method": "r²SCAN", "program": "dft", "energy_above_hull_meV_per_atom": 52, "magnetic_order": "antiferromagnetic"}, "notes_on_the_results": {"notes": ["The parameters are for atoms at rest. Velocities are for the γ ray of 73 keV. The splitting has the sign of eQVzz, for the ground level's tabulated quadrupole moment Q of +751 mb (Stone, IAEA, INDC(NDS)-0833, 2021).", "At Ir the calculation gives a contact hyperfine field of size 41.4 T.", "By Löwdin's projections in the DFT code, Ir's d orbitals hold 7.99 electrons, and dxy + dx²−y² − (dxz + dyz)/2 − dz² is −0.01, with z along the axis of Vzz. These counts move charge from anions to cations, so they compare only between sites with like neighbours, and to about 0.03 electron. A positive imbalance makes Vzz more positive, but uneven p orbitals, which aren't counted, often outweigh it.", "The isomer shift is against Ir metal, from the density at the nucleus by a straight line that is fitted to the measured shifts of 7 sites. So few sites make the known error itself unsure, and five of them are complex ions, which we calculated in salts of our own choice.", "The remaining notes are on the crystal's structure and ground state.", "Another structure of this formula, one from OQMD in space group Pm-3, lies 36 meV per atom below the crystal."]}, "run_times": {"this_property": ["r²SCAN single point with electric field gradients (32 atoms, 200 k-points, spin-polarised): 1.8 min on 16 vCPUs (Intel Xeon).", "r²SCAN single point with electric field gradients on a coarser k-mesh as a check (32 atoms, 120 k-points, spin-polarised): 65 s on 16 vCPUs (Intel Xeon).", "r²SCAN single point (32 atoms, 160 k-points, spin-polarised): 6.0 min on 16 vCPUs (Intel Xeon).", "Together these used 2.4 vCPU-hours."]}}